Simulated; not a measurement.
{"material": "amorphous SiO₂/largely crystalline HfO₂ with an oxide layer of 50% Be and 50% In", "family": "dipole layers between amorphous silica and largely crystalline hafnia", "design": {"dopant": "Be", "codopant": "In", "share": 50}, "added_cations_1e14_per_cm2": {"Be": 3.63, "In": 3.63}, "method": "Learned potentials made this structure. NEP89 quenched the two films, and PET-MAD relaxed them, and then, with every mass set to 25 u, melted the middle of the stack at 5000 K, held it at 3200 K for 4.5 ps, cooled it to 1400 K in 9 ps and then to 100 K, and relaxed it. r²SCAN at 500 eV (PAW, Γ point, dipole correction) then relaxed it for up to 12 steps, towards 0.12 eV/Å. Atoms tagged 0 stayed where the potentials put them, and those tagged 2 moved as one body. The undoped stacks' and crystalline oxides' values were calculated beforehand in the DFT code, with the same PAW files. A threshold shift is the vacuum step of a blank, which is the same stack with a layer of HfO₂, less this stack's.", "check_against_measurements": "This method missed its check: for six elements, differences between mean shifts were 0.32 V off, where 0.25 was allowed and predicting no change gives 0.44. That supports a large change's direction, and not its size. The other quantities are unchecked. No measured shift was compared for Be. No measured shift was compared for In.", "limits": "There is no silicon channel, gate metal or fixed charge, and the layer was put at the interface by hand. The potentials have no explicit long-range electrostatics. PET-MAD's energies favour large dipoles more than r²SCAN's do, so it probably exaggerates differences between layers. The slab's free faces can set its gap. The melt's height is fixed by an assumed volume for each oxide, which the added thickness mostly repeats.", "note": "This is one small glass. Its step scatters from glass to glass by 0.6 to 1.2 V, depending on the layer, so only the mean of many is a prediction. A state's shares are as the DFT code divides it among the atoms, and another division would give other shares.", "zero_of_the_shifts": "The blank only adds HfO₂ to HfO₂, which should shift nothing, yet its vacuum step lies 0.26 ± 0.05 V from that of the stack with no layer, for an unknown cause. So the zero of these shifts is unsure by about that much, and those from the blank were mostly more negative than the measured ones. This layer's mean shift is negative from the blank and positive from the stack with no layer, so the calculation doesn't show which way it moves a threshold.", "threshold_shift_of_all_cells_V": {"mean": -0.078, "standard_error": 0.077, "cells": 125, "mean_from_the_stack_with_no_layer": 0.182}, "r2SCAN": {"vacuum_step_hafnia_less_silica_eV": -2.122, "slab_gap_eV": 3.058, "highest_filled_state_shares": {"O": 0.94, "Si": 0.0, "Hf": 0.03, "Be": 0.0, "In": 0.03}, "lowest_empty_state_shares": {"O": 0.52, "Si": 0.01, "Hf": 0.09, "Be": 0.02, "In": 0.37}, "threshold_shift_V": 0.261, "largest_force_left_eV_per_angstrom": 0.064, "dopants": {"Be": {"effective_coordination_number": 2.9, "oxygen_bond_angstrom": 1.555, "share_of_its_oxygens_on_Si": 0.5, "share_of_its_oxygens_on_Hf": 0.38}, "In": {"effective_coordination_number": 5.25, "oxygen_bond_angstrom": 2.18, "share_of_its_oxygens_on_Si": 0.21, "share_of_its_oxygens_on_Hf": 0.79}}, "Si_O_Si_bridges": 43, "oxygens_on_one_Si": 10, "O_O_bonds": 0}, "structure_from_the_learned_potentials": {"cell_angstrom": [10.5, 10.5, 28.0], "elements": "O O O O Si O Si O O O O O Si O O Si Si Si O Si Si O O O Si O Si O O Si O O O Si O O O O O Si Si O O Si O O O O O Si Si O O O O O O Si Si O Si O O O Si Si O O Si O O Si O Hf Hf O O O O O O O O O O O O Hf O O Hf Hf O O O Hf Hf O O Hf O Hf Hf O Hf Hf Hf Hf O O Hf O Hf O O O O O O O O O O Hf O O O O Hf Hf Hf Hf O O O O Hf O Hf O O Hf O O O O O O O Be In Be O Be O O In In Be O In O", "tags": "010011110010000101000110111100010010000011101100100010111111000110101101212112222211122112221222111211121121112222121111211121222112122222212111111111111111111111", "positions_angstrom": [[7.958, 3.794, 7.513], [6.184, 8.495, 9.867], [5.118, 6.359, 5.213], [9.864, 5.05, 5.962], [3.035, 9.41, 9.494], [0.702, 3.035, 9.665], [2.966, 4.506, 10.844], [3.404, 3.72, 16.585], [9.252, 0.925, 7.664], [0.346, 1.408, 5.531], [4.511, 4.513, 11.392], [6.62, 9.999, 7.527], [1.799, 3.466, 8.475], [5.679, 4.941, 7.302], [5.818, 0.955, 5.354], [0.748, 6.408, 11.363], [1.825, 1.175, 6.209], [3.355, 4.007, 14.952], [1.164, 7.209, 6.42], [4.845, 2.131, 5.904], [5.746, 4.946, 5.669], [6.317, 3.814, 9.54], [7.774, 0.875, 12.69], [1.703, 10.051, 6.214], [0.896, 0.018, 11.154], [3.532, 7.962, 14.311], [8.37, 5.931, 11.657], [7.188, 4.767, 11.757], [5.318, 7.782, 7.542], [0.31, 5.913, 6.994], [3.46, 8.271, 5.868], [2.077, 10.302, 14.984], [8.858, 8.914, 8.693], [5.643, 9.071, 8.476], [3.682, 8.516, 10.715], [2.117, 8.838, 8.293], [7.311, 4.863, 5.204], [4.976, 3.59, 5.152], [1.847, 2.175, 7.497], [2.095, 8.552, 6.694], [9.379, 7.476, 9.321], [5.522, 7.569, 12.299], [7.612, 0.591, 9.955], [9.296, 1.217, 6.035], [4.446, 5.097, 14.419], [3.12, 3.835, 9.345], [4.357, 10.012, 8.794], [9.771, 6.56, 8.019], [8.22, 6.779, 10.246], [6.4, 3.652, 7.986], [5.002, 7.804, 5.942], [8.697, 2.614, 5.458], [0.198, 7.579, 10.329], [8.28, 0.032, 5.485], [10.104, 0.1, 10.173], [0.974, 9.353, 12.267], [2.17, 5.933, 10.674], [8.927, 0.035, 9.058], [6.799, 0.841, 11.367], [5.648, 10.207, 11.668], [6.719, 10.214, 5.889], [3.318, 1.574, 5.631], [5.481, 2.404, 7.414], [1.076, 1.4, 11.929], [0.611, 2.833, 11.302], [8.514, 4.124, 6.016], [2.178, 0.047, 10.171], [6.064, 8.851, 5.265], [6.001, 3.868, 11.095], [2.146, 8.97, 17.736], [1.253, 4.799, 7.726], [5.255, 8.679, 11.189], [6.369, 2.482, 21.024], [9.039, 9.728, 18.679], [7.834, 2.48, 22.416], [6.595, 7.406, 15.424], [7.994, 3.944, 18.364], [1.116, 5.983, 21.027], [1.117, 9.487, 21.024], [1.119, 2.486, 21.034], [9.092, 9.496, 20.826], [3.88, 7.736, 22.783], [7.485, 4.637, 15.651], [8.076, 1.074, 17.978], [10.35, 4.298, 19.168], [6.686, 4.228, 22.846], [3.843, 9.497, 20.827], [1.662, 8.562, 13.943], [0.332, 2.438, 17.15], [3.879, 4.234, 22.793], [5.256, 7.731, 21.317], [7.839, 5.98, 22.415], [8.333, 2.429, 14.356], [1.442, 7.735, 22.836], [9.095, 2.484, 20.834], [5.25, 0.733, 21.316], [6.346, 4.447, 17.301], [5.708, 2.552, 17.309], [5.188, 0.726, 19.127], [0.0, 0.736, 21.318], [4.929, 9.452, 17.064], [5.949, 7.733, 17.377], [3.666, 9.78, 18.7], [6.692, 7.731, 22.842], [3.634, 5.752, 18.728], [6.236, 0.599, 17.256], [7.839, 9.484, 22.413], [3.819, 2.481, 18.528], [10.265, 0.743, 19.276], [9.73, 6.17, 16.924], [2.589, 5.983, 22.413], [6.366, 9.482, 21.027], [2.587, 2.484, 22.421], [9.126, 4.235, 22.79], [10.214, 9.668, 17.105], [1.435, 0.733, 22.845], [2.49, 0.916, 19.051], [1.824, 4.675, 14.916], [2.54, 4.019, 18.912], [7.296, 9.178, 17.908], [9.126, 0.732, 22.791], [9.978, 7.76, 19.042], [5.081, 4.273, 19.147], [8.983, 5.788, 18.733], [6.683, 0.733, 22.842], [0.345, 7.814, 15.211], [3.877, 0.736, 22.789], [1.438, 4.237, 22.848], [0.004, 7.736, 21.314], [9.42, 2.489, 18.65], [0.629, 7.756, 17.19], [0.003, 4.232, 21.322], [6.132, 0.747, 15.15], [9.093, 5.986, 20.83], [9.131, 7.737, 22.783], [3.846, 5.98, 20.83], [2.588, 9.487, 22.411], [3.844, 2.488, 20.835], [5.251, 4.229, 21.321], [3.558, 1.039, 16.963], [6.367, 5.979, 21.031], [5.124, 6.902, 14.096], [4.656, 7.737, 19.106], [9.793, 4.801, 14.438], [1.936, 6.26, 17.674], [7.17, 6.334, 18.204], [6.051, 2.295, 11.52], [9.625, 2.899, 11.904], [4.872, 5.972, 17.113], [0.706, 5.291, 14.003], [1.406, 0.523, 17.06], [7.249, 1.324, 14.197], [3.558, 2.642, 14.132], [8.803, 2.141, 12.885], [1.086, 6.596, 12.977], [1.886, 3.764, 11.834], [1.332, 4.295, 17.098], [8.608, 6.456, 15.007], [8.602, 3.849, 14.838], [8.203, 6.798, 13.008], [3.93, 0.84, 14.934], [9.945, 5.41, 11.46]]}, "structure_after_r2SCAN": {"cell_angstrom": [10.5, 10.5, 28.0], "elements": "O O O O Si O Si O O O O O Si O O Si Si Si O Si Si O O O Si O Si O O Si O O O Si O O O O O Si Si O O Si O O O O O Si Si O O O O O O Si Si O Si O O O Si Si O O Si O O Si O Hf Hf O O O O O O O O O O O O Hf O O Hf Hf O O O Hf Hf O O Hf O Hf Hf O Hf Hf Hf Hf O O Hf O Hf O O O O O O O O O O Hf O O O O Hf Hf Hf Hf O O O O Hf O Hf O O Hf O O O O O O O Be In Be O Be O O In In Be O In O", "tags": "010011110010000101000110111100010010000011101100100010111111000110101101212112222211122112221222111211121121112222121111211121222112122222212111111111111111111111", "positions_angstrom": [[7.958, 3.794, 7.513], [6.183, 8.536, 9.877], [5.118, 6.359, 5.213], [9.864, 5.05, 5.962], [3.019, 9.466, 9.484], [0.709, 3.067, 9.639], [3.021, 4.579, 10.763], [3.581, 4.034, 16.397], [9.252, 0.925, 7.664], [0.346, 1.408, 5.531], [4.554, 4.584, 11.328], [6.62, 9.999, 7.527], [1.799, 3.466, 8.475], [5.679, 4.941, 7.302], [5.818, 0.955, 5.354], [0.819, 6.491, 11.228], [1.825, 1.175, 6.209], [3.522, 4.164, 14.746], [1.164, 7.209, 6.42], [4.845, 2.131, 5.904], [5.746, 4.946, 5.669], [6.352, 3.798, 9.539], [7.904, 0.992, 12.609], [1.703, 10.051, 6.214], [0.917, 0.145, 11.054], [3.692, 8.055, 14.274], [8.441, 5.973, 11.549], [7.253, 4.823, 11.725], [5.318, 7.782, 7.542], [0.31, 5.913, 6.994], [3.46, 8.271, 5.868], [2.276, 10.446, 14.752], [8.858, 8.914, 8.693], [5.643, 9.071, 8.476], [3.671, 8.658, 10.779], [2.117, 8.838, 8.293], [7.311, 4.863, 5.204], [4.976, 3.59, 5.152], [1.847, 2.175, 7.497], [2.095, 8.552, 6.694], [9.39, 7.494, 9.28], [5.574, 7.64, 12.274], [7.603, 0.624, 9.918], [9.296, 1.217, 6.035], [4.684, 5.169, 14.221], [3.144, 3.826, 9.31], [4.357, 10.012, 8.794], [9.771, 6.56, 8.019], [8.218, 6.771, 10.14], [6.4, 3.652, 7.986], [5.002, 7.804, 5.942], [8.697, 2.614, 5.458], [0.222, 7.665, 10.248], [8.28, 0.032, 5.485], [10.09, 0.166, 10.14], [1.067, 9.452, 12.114], [2.23, 6.0, 10.525], [8.914, 0.042, 9.036], [6.851, 0.914, 11.347], [5.707, 10.282, 11.698], [6.719, 10.214, 5.889], [3.318, 1.574, 5.631], [5.481, 2.404, 7.414], [1.09, 1.5, 11.88], [0.652, 2.941, 11.265], [8.514, 4.124, 6.016], [2.177, 0.182, 10.045], [6.064, 8.851, 5.265], [6.045, 3.928, 11.088], [2.303, 9.394, 17.559], [1.253, 4.799, 7.726], [5.274, 8.768, 11.199], [6.616, 2.964, 20.705], [9.264, 10.195, 18.369], [8.08, 2.962, 22.097], [6.873, 7.798, 15.196], [8.193, 4.383, 18.069], [1.362, 6.465, 20.708], [1.363, 9.969, 20.704], [1.365, 2.968, 20.714], [9.338, 9.978, 20.507], [4.127, 8.218, 22.463], [7.649, 5.019, 15.348], [8.309, 1.516, 17.686], [10.568, 4.753, 18.855], [6.933, 4.71, 22.527], [4.09, 9.979, 20.508], [1.864, 8.702, 13.73], [0.533, 2.865, 16.861], [4.125, 4.716, 22.474], [5.503, 8.213, 20.998], [8.085, 6.462, 22.096], [8.421, 2.681, 14.212], [1.688, 8.217, 22.516], [9.341, 2.966, 20.515], [5.497, 1.215, 20.997], [6.535, 4.87, 16.999], [5.915, 2.974, 17.019], [5.404, 1.185, 18.828], [0.247, 1.218, 20.999], [5.126, 9.887, 16.764], [6.198, 8.195, 17.079], [3.857, 10.244, 18.392], [6.938, 8.213, 22.523], [3.871, 6.234, 18.402], [6.456, 1.035, 17.014], [8.085, 9.966, 22.093], [3.996, 2.932, 18.233], [10.501, 1.204, 18.956], [9.976, 6.522, 16.678], [2.835, 6.465, 22.093], [6.612, 9.964, 20.708], [2.834, 2.966, 22.102], [9.372, 4.717, 22.47], [10.415, 10.098, 16.783], [1.681, 1.215, 22.526], [2.701, 1.39, 18.818], [2.026, 4.893, 14.693], [2.758, 4.52, 18.669], [7.507, 9.638, 17.642], [9.372, 1.214, 22.472], [10.177, 8.212, 18.724], [5.3, 4.762, 18.823], [9.153, 6.22, 18.45], [6.93, 1.215, 22.522], [0.44, 8.134, 14.959], [4.123, 1.218, 22.47], [1.684, 4.719, 22.528], [0.25, 8.218, 20.995], [9.627, 2.942, 18.34], [0.825, 8.18, 16.93], [0.249, 4.714, 21.002], [6.26, 1.033, 14.938], [9.34, 6.468, 20.511], [9.377, 8.219, 22.464], [4.092, 6.462, 20.511], [2.834, 9.969, 22.092], [4.09, 2.97, 20.516], [5.497, 4.711, 21.002], [3.701, 1.395, 16.71], [6.614, 6.461, 20.711], [5.304, 7.018, 14.095], [4.891, 8.184, 18.797], [9.978, 5.013, 14.256], [2.181, 6.716, 17.338], [7.349, 6.756, 17.92], [6.094, 2.36, 11.553], [9.663, 3.048, 11.808], [5.068, 6.438, 16.716], [0.883, 5.421, 13.781], [1.575, 0.956, 16.778], [7.374, 1.562, 14.034], [3.636, 2.767, 13.986], [8.889, 2.28, 12.784], [1.218, 6.724, 12.812], [1.926, 3.88, 11.776], [1.516, 4.737, 16.864], [8.899, 6.792, 14.764], [8.733, 4.139, 14.59], [8.329, 6.948, 12.817], [4.115, 0.949, 14.711], [10.029, 5.484, 11.336]]}, "run_times": ["melt and quench of 2 cells with the learned potential PET-MAD, 64 runs (162 atoms): 2,107 to 5,176 s each on 4 vCPUs (AMD EPYC, Intel Xeon).", "r²SCAN relaxation, 128 runs (162 atoms): 114 to 849 s each on 16 vCPUs (AMD EPYC, Intel Xeon).", "HSE06 single point, 4 runs (162 atoms): 663 to 802 s each on 16 vCPUs (Intel Xeon)."]}